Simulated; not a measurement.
{"formula": "SiCl3F", "space_group": "Pnma", "property": "orbital make-up of the electronic states", "method": {"name": "r²SCAN+rVV10, with Löwdin's projections of the states", "program": "our DFT code", "known_error": "In our tests on 61 crystals, our DFT code and VASP agreed within 0.05 eV on a centre and 1 point on a share nine times in ten, but another choice of orbitals often changes a share by 10 to 60% of itself, and typically moves a centre by 0.1 eV, or by 0.3 for an early metal's d and 0.7 for a metal's p."}, "notes": ["Our DFT code projects the states on free atoms' orbitals, made orthogonal by Löwdin's method, and our own script averages over energy, so counts and shares are approximate.", "A shell's centre is the mean energy of the middle 80% of its filled states, over all its element's atoms, and its marks are the means around their 10% and 90% points. Its count includes its share of the bonds, so a formally empty shell has one too.", "What a shell has below the lowest energy that is counted, as in the 2s bands of N, O and F, is left out, so its count can be short.", "Energies are from the valence-band top, and states are counted down to −12 eV. A shell may have gaps between its marks, so its centre is a mean and needn't be a level. Weight in a distant band can pull a mark far out, and the centre too.", "The shares of the highest filled and the lowest empty state are means over any states that are degenerate with them. Those within 0.3 eV can differ, since a flatter band nearby can outweigh that state.", "The remaining notes are on the crystal's structure and ground state.", "In a crystal of molecules, the gap in r²SCAN+rVV10 was typically 35 to 45% narrower than by G₀W₀ in our tests."], "caution": "Some of these results are doubtful; see the notes after them.", "values": {"filled_shells": {"Si 3p": {"electrons_per_atom": 1.0, "centre_eV": -3.53, "lower_mark_eV": -4.4, "upper_mark_eV": -1.4}, "Cl 3p": {"electrons_per_atom": 5.3, "centre_eV": -1.39, "lower_mark_eV": -4.0, "upper_mark_eV": -0.2}, "F 2p": {"electrons_per_atom": 5.6, "centre_eV": -3.98, "lower_mark_eV": -6.3, "upper_mark_eV": -2.3}}, "shares_within_0.3_eV_of_the_valence_band_top_percent": {"Cl 3p": 99, "F 2p": 1}, "shares_within_0.3_eV_of_the_conduction_band_bottom_percent": {"Cl 3p": 24, "Si 3p": 3, "F 2p": 2, "the rest": 72}, "shares_of_the_highest_filled_state_percent": {"Cl 3p": 100}, "shares_of_the_lowest_empty_state_percent": {"Cl 3p": 22, "F 2p": 2, "Si 3p": 1, "the rest": 76}}, "structure": {"cell": {"a": 9.08, "b": 9.224, "c": 6.234}, "sites": [["Si", "4c", 0.0571, 0.25, 0.0998], ["Cl", "4c", 0.1695, 0.25, 0.8218], ["Cl", "8d", 0.1013, 0.0696, 0.2701], ["F", "4c", 0.3873, 0.25, 0.4525]], "relaxed_in": "r²SCAN+rVV10", "starting_structure": "a calculated one, made by putting other elements into a structure from the Materials Project or the Crystallography Open Database and relaxing it with the learned potential PET-OMat"}, "ground_state": {"method": "r²SCAN+rVV10", "program": "our DFT code", "energy_above_hull_meV_per_atom": 17, "magnetic_order": "none"}, "notes_on_the_results": {"notes": ["The rest of the states lies in shells that aren't named, such as most elements' outer s, or in no orbital, as between the atoms. At the conduction-band bottom it is so large that the named shells are a poor description.", "The remaining notes are on the crystal's structure and ground state.", "The crystal's relaxation moved far from the starting structure."]}, "run_times": {"this_property": ["Our DFT code, r²SCAN+rVV10 single point with density of states (20 atoms, 36 k-points, 324-point k-mesh for the density of states): 75 s on 16 vCPUs (Intel Xeon)."]}}